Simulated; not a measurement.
{"formula": "AgBiSe2", "space_group": "R-3m", "property": "orbital make-up of the electronic states", "method": {"name": "r²SCAN, with Löwdin's projections of the states", "program": "our DFT code", "known_error": "In our tests on 61 crystals, our DFT code and VASP agreed within 0.05 eV on a centre and 1 point on a share nine times in ten, but another choice of orbitals often changes a share by 10 to 60% of itself, and typically moves a centre by 0.1 eV, or by 0.3 for an early metal's d and 0.7 for a metal's p."}, "notes": ["Our DFT code projects the states on free atoms' orbitals, made orthogonal by Löwdin's method, and our own script averages over energy, so counts and shares are approximate.", "A shell's centre is the mean energy of the middle 80% of its filled states, over all its element's atoms, and its marks are the means around their 10% and 90% points. Its count includes its share of the bonds, so a formally empty shell has one too.", "Energies are from the valence-band top, and states are counted down to −12 eV, or −17 for Bi 6s, Bi 6p and Se 4p. A shell may have gaps between its marks, so its centre is a mean and needn't be a level. Weight in a distant band can pull a mark far out, and the centre too.", "The shares of the highest filled and the lowest empty state are means over any states that are degenerate with them. Those within 0.3 eV can differ, since a flatter band nearby can outweigh that state.", "The rest of the states lies in shells that aren't named, such as most elements' outer s, or in no orbital, as between the atoms. Most metals' empty p shells aren't projected on, so their neighbours' counts and shares take in part of that weight.", "These states are calculated without spin–orbit coupling, which would split Bi 6p and Se 4p, and could mix or swap the make-up of the band edges.", "The remaining notes are on the crystal's structure and ground state.", "A measured crystal that otherwise matches it is reported with a distortion to a lower symmetry, which the calculated one lacks.", "r²SCAN puts Cu's and Ag's filled d levels too high, so such a compound's gap is typically 0.6 to 1.1 eV too narrow, and can close.", "With spin–orbit coupling a gap in r²SCAN is usually too narrow, so it needn't be nearer the real one than the gap without."], "caution": "The crystal's structure or ground state is in some doubt; see the notes after the results.", "values": {"filled_shells": {"Ag 4d": {"electrons_per_atom": 9.9, "centre_eV": -3.63, "lower_mark_eV": -4.5, "upper_mark_eV": -2.2}, "Bi 6s": {"electrons_per_atom": 2.0, "centre_eV": -10.7, "lower_mark_eV": -13.9, "upper_mark_eV": -4.4}, "Bi 6p": {"electrons_per_atom": 2.3, "centre_eV": null, "lower_mark_eV": null, "upper_mark_eV": -1.6}, "Se 4p": {"electrons_per_atom": 4.7, "centre_eV": -2.9, "lower_mark_eV": -5.3, "upper_mark_eV": -0.8}}, "shares_within_0.3_eV_of_the_valence_band_top_percent": {"Se 4p": 72, "Ag 4d": 15, "Bi 6s": 8, "Bi 6p": 2, "the rest": 2}, "shares_within_0.3_eV_of_the_conduction_band_bottom_percent": {"Bi 6p": 61, "Se 4p": 8, "Ag 4d": 1, "the rest": 30}, "shares_of_the_highest_filled_state_percent": {"Se 4p": 74, "Ag 4d": 15, "Bi 6s": 9, "the rest": 2}, "shares_of_the_lowest_empty_state_percent": {"Bi 6p": 68, "Ag 4d": 1, "the rest": 31}}, "structure": {"cell": {"a": 4.171, "c": 19.793}, "sites": [["Ag", "3a", 0, 0, 0], ["Bi", "3b", 0, 0, 0.5], ["Se", "6c", 0, 0, 0.2538]], "relaxed_in": "r²SCAN", "starting_structure": "a calculated one from the Materials Project"}, "ground_state": {"method": "r²SCAN", "program": "our DFT code", "energy_above_hull_meV_per_atom": 0, "magnetic_order": "none"}, "notes_on_the_results": {"notes": ["Part of Bi 6p lies far down, among the s bands, which pull its lower mark down to −11.0 eV, and can pull its centre too, which comes out at −4.18 eV, so neither is given as a value.", "The remaining notes are on the crystal's structure and ground state.", "Learned potentials relaxed some other structures of this formula and put them higher, and DFT didn't calculate them, so one may still be lower."]}, "run_times": {"this_property": ["Our DFT code, r²SCAN single point with density of states (4 atoms, 8×8×8 k-mesh, 16×16×16 k-mesh for the density of states): 15 s on 4 vCPUs (AMD EPYC)."]}}